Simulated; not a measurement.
{"formula": "WMo", "space_group": "Cmmm", "property": "orbital make-up of the electronic states", "method": {"name": "r²SCAN, with Löwdin's projections of the states", "program": "our DFT code", "known_error": "In our tests on 61 crystals, our DFT code and VASP agreed within 0.05 eV on a centre and 1 point on a share nine times in ten, but another choice of orbitals often changes a share by 10 to 60% of itself, and typically moves a centre by 0.1 eV, or by 0.3 for an early metal's d and 0.7 for a metal's p."}, "notes": ["Our DFT code projects the states on free atoms' orbitals, made orthogonal by Löwdin's method, and our own script averages over energy, so counts and shares are approximate.", "A shell's centre is the mean energy of the middle 80% of its filled states, over all its element's atoms, and its marks are the means around their 10% and 90% points. Its count includes its share of the bonds, so a formally empty shell has one too.", "Energies are from the Fermi level, and states are counted down to −17 eV. A shell may have gaps between its marks, so its centre is a mean and needn't be a level. Weight in a distant band can pull a mark far out, and the centre too.", "Densities of states are of both spins, and are converged to about 5%, except beside narrow peaks and in dips. Those at the Fermi level are averaged over about 0.1 eV, so beside a steep edge they take in its tail.", "The rest of the states lies in shells that aren't named, such as most elements' outer s, or in no orbital, as between the atoms. Most metals' empty p shells aren't projected on, so their neighbours' counts and shares take in part of that weight.", "These states are calculated without spin–orbit coupling, which would split W 5d."], "values": {"filled_shells": {"W 5d": {"electrons_per_atom": 4.9, "centre_eV": -3.15, "lower_mark_eV": -5.2, "upper_mark_eV": -1.3}, "Mo 4d": {"electrons_per_atom": 5.2, "centre_eV": -3.08, "lower_mark_eV": -5.1, "upper_mark_eV": -1.2}}, "states_at_the_fermi_level_per_eV_per_atom": 0.46, "mean_states_per_eV_per_atom_in_ranges_from_the_fermi_level": {"−1.5 to 0 eV": 0.49, "−0.3 to 0 eV": 0.43, "0 to 0.3 eV": 0.55, "0 to 1.5 eV": 0.82}, "shares_at_the_fermi_level_percent": {"Mo 4d": 48, "W 5d": 39, "the rest": 14}, "states_at_the_fermi_level_per_eV_per_atom_of_its_element": {"W 5d": 0.35, "Mo 4d": 0.44}}, "structure": {"cell": {"a": 3.159, "b": 4.471, "c": 4.468}, "sites": [["W", "2a", 0, 0, 0], ["Mo", "2c", 0.5, 0, 0.5]], "relaxed_in": "r²SCAN", "starting_structure": "a calculated one from the Materials Project"}, "ground_state": {"method": "r²SCAN", "program": "our DFT code", "energy_above_hull_meV_per_atom": 7, "magnetic_order": "none"}, "notes_on_the_results": {"notes": ["Within 1.5 eV of the Fermi level the density of states, per eV and atom and averaged over about 0.1 eV, is highest (1.17) at +1.45 eV. Within 1.5 eV of the Fermi level it is lowest (0.35) at −0.65 eV.", "The remaining notes are on the crystal's structure and ground state.", "The crystal lies 7 meV per atom above another structure of this formula, one from OQMD in space group Pm-3m."]}, "run_times": {"this_property": ["Our DFT code, r²SCAN single point with density of states (2 atoms, 1,568 k-points, 9,375-point k-mesh for the density of states): 21 s on 4 vCPUs (AMD EPYC)."]}}